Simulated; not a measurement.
{"formula": "RbUCl4", "space_group": "C2/c", "property": "effective masses", "method": {"name": "r²SCAN+U without spin–orbit coupling or phonons, as the bare bands' conductivity masses, averaged over each edge's carriers at 300 K", "program": "The DFT code and BoltzTraP2 26.3.1", "known_error": "We have no test on magnets or on f bands, whose masses depend strongly on the functional and the U."}, "notes": ["A carrier's mass is the harmonic mean over directions.", "The distance to the next band is the least at one k-point, among the states within 0.1 eV of the edge.", "A density-of-states mass is that of one band with both spins which would hold as many carriers.", "The moments are held in their order, which a real crystal may have lost at 300 K. Another order, even of nearly the same energy, can halve or double a heavy mass.", "Values are capped at 50 mₑ. A heavier mass is only rough, and the interpolation's noise can make it far too light.", "These masses can depend strongly on the U, and with the same U two codes differed by a quarter in one of our tests. Real carriers in such a crystal may hop as small polarons, which are left out.", "In reality an actinide's 5f bands are much changed by spin–orbit coupling and by correlation, which are left out, so the figures for any edge that is made of them are only a rough guide.", "Coordinates of k are in the reciprocal axes of the conventional cell.", "The remaining notes are on the crystal's structure and ground state.", "The ground state's moments on uranium are the spins alone, without the orbital moments that spin–orbit coupling brings. The real moments on uranium, and their order, may be quite different, or they may vanish.", "The ground state's two gaps alone don't show whether spin–orbit coupling has inverted the bands.", "In our tests on UO₂, CeO₂ and CeF₃, the gap in r²SCAN+U was about 1 to 3 eV too narrow (against the measured gaps in Chen and Kaltsoyannis, J. Phys. Chem. C 126, 11426, 2022; Lukens et al., Chemical Science, 2023; and Itoh et al., Journal of Luminescence, 2009).", "r²SCAN+U can choose the wrong magnetic order, or give one to a crystal that really has none."], "caution": "Some of these results are doubtful; see the notes after them.", "structure": {"cell": {"a": 8.258, "b": 14.047, "c": 6.854, "beta": 103.13}, "sites": [["Rb", "4e", 0, 0.1444, 0.25], ["U", "4e", 0, 0.4985, 0.25], ["Cl", "8f", 0.0869, 0.3436, 0.5264], ["Cl", "8f", 0.2251, 0.0506, 0.9283]], "relaxed_in": "r²SCAN+U (U = 1 eV on uranium)", "starting_structure": "a calculated one from the Alexandria database"}, "values": {"electron_mass_mₑ": 0.37, "electron_masses_by_direction_mₑ": {"along c": 0.12, "along b": "over 50", "normal to the bc plane": "over 50"}, "electron_density_of_states_mass_mₑ": 3.0, "effective_density_of_conduction_states_at_300_K_per_cm3": 1.3e+20, "conduction_bottom_at": "zone-boundary point k = (0.5, 0.5, 0)", "distance_to_the_next_conduction_band_of_its_spin_eV": 1.28, "distance_to_the_conduction_bottom_of_the_other_spin_eV": 1.07, "hole_mass_mₑ": 0.53, "hole_masses_by_direction_mₑ": {"along c": 0.18, "normal to the bc plane": 12, "along b": 19}, "hole_density_of_states_mass_mₑ": 2.1, "effective_density_of_valence_states_at_300_K_per_cm3": 7.4e+19, "valence_top_at": "near k = (0.6, 0, −0.01)", "distance_to_the_next_valence_band_of_its_spin_eV": 0.07, "distance_to_the_valence_top_of_the_other_spin_eV": 2.26}, "ground_state": {"method": "r²SCAN+U", "program": "dft", "energy_above_hull_meV_per_atom": 86, "magnetic_order": "ferromagnetic", "kind_of_order_is_decided_in_this_method": false}, "notes_on_the_results": {"notes": ["The conduction band comes within 0.02 eV of its bottom at a point near k = (0.6, 0, −0.01) too.", "Electrons, whose edge lies at the zone-boundary point k = (0.5, 0.5, 0): 0.12 mₑ along c, 460 along b and 670 normal to the bc plane, with a harmonic mean of 0.37. Their band comes within 0.02 eV of that edge at a point near k = (0.6, 0, −0.01), where the gap counts as direct. Their density-of-states mass, that of one band with both spins which would hold as many carriers as all their valleys do, is 2.98 mₑ. At the edge's own wavevector, the next band of its spin lies 1.38 eV higher. Among the states within 0.1 eV of the edge, that vertical distance falls to about 1.28 eV. The other spin's edge lies about 1.07 eV higher.", "The gap of these bands, 0.39 eV, is well under HSE06's, 0.89, so a light band's mass is probably too light.", "The remaining notes are on the crystal's structure and ground state.", "The magnetic order is undecided, since the lowest states are too close to rank with confidence."]}, "run_times": {"this_property": ["r²SCAN+U single point with band energies, 7 runs (12 atoms, 160 k-points, spin-polarised): from 49 s (bands at 259 k-points) to 2.0 min (bands at 320 k-points) on 16 vCPUs, summing to 10 min.", "BoltzTraP2, band interpolation and Boltzmann transport (12 atoms, 6 bands, 773 irreducible k-points): 21 s on 4 vCPUs (AMD EPYC).", "Together these used 2.8 vCPU-hours."]}}